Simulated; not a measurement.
{"formula": "TaPd2Au2", "space_group": "C2/m", "property": "orbital make-up of the electronic states", "method": {"name": "r²SCAN, with Löwdin's projections of the states", "program": "our DFT code", "known_error": "In our tests on 61 crystals, our DFT code and VASP agreed within 0.05 eV on a centre and 1 point on a share nine times in ten, but another choice of orbitals often changes a share by 10 to 60% of itself, and typically moves a centre by 0.1 eV, or by 0.3 for an early metal's d and 0.7 for a metal's p."}, "notes": ["Our DFT code projects the states on free atoms' orbitals, made orthogonal by Löwdin's method, and our own script averages over energy, so counts and shares are approximate.", "A shell's centre is the mean energy of the middle 80% of its filled states, over all its element's atoms, and its marks are the means around their 10% and 90% points. Its count includes its share of the bonds, so a formally empty shell has one too.", "Energies are from the Fermi level, and states are counted down to −12 eV, or −17 for Ta 5d. A shell may have gaps between its marks, so its centre is a mean and needn't be a level. Weight in a distant band can pull a mark far out, and the centre too.", "Densities of states are of both spins, and are converged to about 5%, except beside narrow peaks and in dips. Those at the Fermi level are averaged over about 0.1 eV, so beside a steep edge they take in its tail.", "The rest of the states lies in shells that aren't named, such as most elements' outer s, or in no orbital, as between the atoms. Most metals' empty p shells aren't projected on, so their neighbours' counts and shares take in part of that weight.", "These states are calculated without spin–orbit coupling, which would split Au 5d and Ta 5d."], "values": {"filled_shells": {"Ta 5d": {"electrons_per_atom": 3.9, "centre_eV": -3.06, "lower_mark_eV": -6.4, "upper_mark_eV": -0.5}, "Pd 4d": {"electrons_per_atom": 9.3, "centre_eV": -3.15, "lower_mark_eV": -5.6, "upper_mark_eV": -1.5}, "Au 5d": {"electrons_per_atom": 9.6, "centre_eV": -5.06, "lower_mark_eV": -6.6, "upper_mark_eV": -2.5}}, "states_at_the_fermi_level_per_eV_per_atom": 0.31, "mean_states_per_eV_per_atom_in_ranges_from_the_fermi_level": {"−1.5 to 0 eV": 0.64, "−0.3 to 0 eV": 0.39, "0 to 0.3 eV": 0.25, "0 to 1.5 eV": 0.47}, "shares_at_the_fermi_level_percent": {"Ta 5d": 47, "Pd 4d": 22, "Au 5d": 9, "the rest": 21}, "states_at_the_fermi_level_per_eV_per_atom_of_its_element": {"Ta 5d": 0.73, "Pd 4d": 0.17, "Au 5d": 0.071}}, "structure": {"cell": {"a": 8.926, "b": 3.925, "c": 6.365, "beta": 133.85}, "sites": [["Ta", "2a", 0, 0, 0], ["Pd", "4i", 0.3963, 0, 0.186], ["Au", "4i", 0.2021, 0, 0.6026]], "relaxed_in": "r²SCAN", "starting_structure": "a calculated one from the Alexandria database"}, "ground_state": {"method": "r²SCAN", "program": "our DFT code", "energy_above_hull_meV_per_atom": 0, "magnetic_order": "none"}, "notes_on_the_results": {"notes": ["Within 1.5 eV of the Fermi level the density of states, per eV and atom and averaged over about 0.1 eV, is highest (1.15) at −1.30 eV. Within 1.5 eV of the Fermi level it is lowest (0.17) at +0.60 eV."]}, "run_times": {"this_property": ["Our DFT code, r²SCAN single point with density of states (5 atoms, 11×11×11 k-mesh, 20×20×20 k-mesh for the density of states): 46 s on 16 vCPUs (AMD EPYC)."]}}